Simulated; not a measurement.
{"formula": "Mg2NiSn2", "space_group": "C2/m", "property": "Mössbauer parameters", "of": {"nucleus": "119Sn"}, "method": {"name": "r²SCAN", "program": "dft", "known_error": "In our tests its isomer shifts missed 27 measured ones by 0.12 mm/s on average, and its splittings were typically a quarter off, and too large for tin(II)."}, "notes": ["The parameters are for atoms at rest. Velocities are for the γ ray of 23.87 keV. The splitting has the sign of eQVzz, for the excited level's tabulated quadrupole moment Q of −132 mb (Stone, IAEA, INDC(NDS)-0833, 2021). A site's number counts its element's sites in the structure's order.", "The isomer shift is against CaSnO₃ or SnO₂, from the density at the nucleus by a straight line that is fitted to the measured shifts of 27 sites. How well it ranks similar crystals hasn't been tested.", "Spin–orbit coupling is left out, which can move the gradients at and beside Sn. In our tests it moved some heavy elements' by next to nothing, and Bi's in Bi₂Se₃ by over half.", "The remaining notes are on the crystal's structure and ground state.", "r²SCAN puts grey tin, the reference for Sn, about 0.1 eV per atom too far below white tin, the metal (against the real difference in Mehl et al., arXiv:2010.07168). So a metal's formation energy can be about 0.1 eV too high for each Sn atom, as our fit to measured intermetallics also finds, with a wide scatter. That changes its energy above the hull only where elemental Sn is a competing phase."], "structure": {"cell": {"a": 9.829, "b": 4.209, "c": 10.855, "beta": 112.66}, "sites": [["Mg", "4i", -0.0195, 0, 0.3168], ["Mg", "4i", 0.1868, 0, 0.1441], ["Ni", "4i", 0.2977, 0, 0.6738], ["Sn", "4i", 0.3354, 0, 0.447], ["Sn", "4i", 0.4647, 0, 0.116]], "relaxed_in": "r²SCAN", "starting_structure": "a guess, made by putting other elements into a known structure and scaling its cell"}, "values": {"sites": {"Sn1": {"isomer_shift_mm_per_s": 1.87, "quadrupole_splitting_mm_per_s": -1.23, "Vzz_1e21_V_per_m2": 14.8, "asymmetry": 0.07, "Vzz_axis": "along a"}, "Sn2": {"isomer_shift_mm_per_s": 2.0, "quadrupole_splitting_mm_per_s": 1.2, "Vzz_1e21_V_per_m2": -14.4, "asymmetry": 0.22, "Vzz_axis": "at 25° to its shortest bond (to Ni)"}}, "mean_isomer_shift_mm_per_s": 1.94}, "ground_state": {"method": "r²SCAN", "program": "dft", "energy_above_hull_meV_per_atom": 81, "magnetic_order": "none"}, "notes_on_the_results": {"notes": ["By Löwdin's projections, Sn1's valence shell holds 1.58 s and 3.32 p electrons, of which the p orbital along the axis of Vzz holds 0.95 electrons, and the two across it 1.19 each on average; Sn2's valence shell holds 1.65 s and 3.66 p electrons, of which the p orbital along the axis of Vzz holds 1.35 electrons, and the two across it 1.16 each on average. These counts move charge from anions to cations, so they compare only between sites with like neighbours, and to about 0.03 electron. In our tests such counts followed large changes of a gradient, but not always those of about 10%. In a few test crystals an s electron was worth about +3.6 mm/s of shift, and a p electron −0.4."]}, "run_times": {"this_property": ["r²SCAN single point with electric field gradients, 2 runs (10 atoms): 21 s (960 k-points) and 45 s (1,920 k-points) on 16 vCPUs (AMD EPYC).", "r²SCAN single point (10 atoms, 540 k-points): 23 s on 16 vCPUs (AMD EPYC).", "Together these used 24 vCPU-minutes."]}}